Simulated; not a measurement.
{"property": "binding energies and charge levels of a defect pair", "host": "wurtzite GaN", "formula": "GaN", "space_group": "P6_3mc", "defect": "In on a site of Ga next to S on a site of N", "symbol": "In_Ga–S_N", "method": "The defects' values and the gaps are calculated by DFT, and not measured. The main ones are the hybrid HSE06's, with r²SCAN's beside them where those were obtained. The program is the DFT code, a plane-wave PAW code, at 420 eV, with one mean-value k-point in each supercell. In every functional the cell is held at r²SCAN's lattice, and the host's sites and the distances between them are r²SCAN's. At each charge r²SCAN relaxed many starts in the small cell (sites, bonds made or broken, spins and random moves), and the best of those in the main cell. HSE06 then relaxed the best few at the charges that might be stable, with further starts where a carrier might settle on one atom. Charged cells have Kumagai and Oba's correction (Phys. Rev. B 89, 195205), by our own code, with the static permittivity. Band edges are the perfect crystal's in the same functional, a hybrid's from a coarse mesh plus r²SCAN's change to a fine one, and they aren't shifted to the measured gap. As a check of the size, r²SCAN's lowest structures were relaxed again in the large cell. There is no spin–orbit coupling, dispersion term or vibrational energy. Each run's spin is collinear and fixed. Open shells with no net spin were tried only on dangling bonds in a covalent crystal, or where some moments had turned over by themselves. Holes on separate anions were mostly tried only with parallel spins, so their net spin is undecided.", "known_error": "Against 60 measured levels of pairs, most of them in Si and none a deep one in an oxide, this method's HSE06 missed by 0.09 eV on average and by at most 0.42, so close levels or spins may be in the wrong order, and 14 of the 60 came out metastable or at or beyond a band's edge. Against 18 measured binding energies HSE06 missed by 0.21 eV on average and by at most 0.74, nearly always binding too strongly. Other functionals' values weren't checked against measurements. Levels in wide-gap oxides and nitrides are probably less sure, since they move with the share of exact exchange. The large cell moved about 95% of r²SCAN's levels and bindings by 0.09 eV or less, though it tends to move a layered host's further. Searching 61 defects again, with three times the random moves, found a lower state in HSE06 for 5 of them, by 0.2 to 0.5 eV, and at 7 of 183 stable charges.", "definitions": "The two parts are nearest neighbours of their kinds of site, and an interstitial lies beside its partner or on an atom beside it. A binding energy is the separate parts' energy less the pair's, so it's positive where they attract. At a fixed charge the parts share it in the cheapest way that their counted states allow, which may leave a hole (h⁺) or an electron (e⁻) to the crystal. At a given Fermi level each has its own stable charge, and electrons come and go at that level. A neutral defect is the lowest of its neutral state and its charged ones with their carriers given to the crystal, at the band's edge or self-trapped. Each charge has the lowest sites, shape and spin that were found for it, so a level may join states on unlike sites. Levels are thermodynamic. Stable charges, structures and unlabelled values are HSE06's. A level at or just beyond an edge is of a localised state, and may lie inside the real gap, above all where HSE06's is too narrow. Another functional's values are for the same charges, from its own valence band, and may lie outside its own gap. They're left out where no such state was obtained in it, or its lowest isn't counted. A state isn't counted if a carrier has over 30% of its weight spread on the far half of the atoms, so shallow, hydrogen-like levels are missing, and such a donor or acceptor shows as charged across the gap. Nor is one in which the host breaks down at an extreme charge, by joining its anions with more holes than the parts bring or by further atoms leaving their sites, though most that have a milder charge's shape do count, as do most pairs with v_O at +2. Such states weren't searched in full. A state's energy is its cell's less the perfect cell's, with its electrons exchanged at the valence band's top and no reservoir for its atoms. Its nearest atoms are in Å from its middle. An atom's moment is the spin in its share of the cell, which can be a neighbour's dangling bond's. A small v is a vacancy.", "notes_with_values_in_HSE06_unless_they_name_another_method": [], "band_gap_eV": {"HSE06": 3.2, "r2SCAN": 2.35}, "binding_energies": {"at_fixed_charge": [{"reaction": "In_Ga(0) + S_N(+1) → In_Ga–S_N(+1)", "binding_eV": {"HSE06": -0.21, "r2SCAN": -0.21, "r2SCAN_in_the_large_cell": -0.2}}], "by_fermi_level_in_HSE06": [{"fermi_level": "the valence band's top", "reaction": "In_Ga(0) + S_N(+1) → In_Ga–S_N(+1)", "binding_eV": {"HSE06": -0.21}}, {"fermi_level": "mid-gap", "reaction": "In_Ga(0) + S_N(+1) → In_Ga–S_N(+1)", "binding_eV": {"HSE06": -0.21}}, {"fermi_level": "the conduction band's bottom", "reaction": "In_Ga(0) + S_N(+1) → In_Ga–S_N(+1)", "binding_eV": {"HSE06": -0.21}}], "between_neutral_defects_in_HSE06": {"binding_eV": {"HSE06": -0.21}, "with_their_carriers_in_the_crystal": ["In_Ga–S_N(+1)", "S_N(+1)"]}, "further_apart_in_r2SCAN": {"charge": 1, "about": "Some pairings beyond nearest neighbours, on the nearest pair's kinds of site, each relaxed once at its spin, with no search. A negative energy means that it's bound more strongly.", "pairings": [{"sites_apart_Å": 3.23, "energy_above_the_nearest_pair_eV": {"r2SCAN": -0.4}}, {"sites_apart_Å": 3.73, "energy_above_the_nearest_pair_eV": {"r2SCAN": -0.28}}, {"sites_apart_Å": 3.74, "energy_above_the_nearest_pair_eV": {"r2SCAN": -0.24}}, {"sites_apart_Å": 4.54, "energy_above_the_nearest_pair_eV": {"r2SCAN": -0.17}}]}}, "stable_charges_in_HSE06": [1], "charge_transition_levels": [], "parts_alone": {"In_Ga": {"stable_charges_in_HSE06": [0], "charge_transition_levels": []}, "S_N": {"stable_charges_in_HSE06": [1], "charge_transition_levels": []}}, "states": [{"method": "HSE06", "charge": 1, "stable_for_fermi_levels_eV": [0.0, 3.2], "net_spin_μB": 0, "structure": "One S lies on a 4-fold site of N, with 3 Ga at 2.25 Å and 1 In at 2.40 Å. One In lies 0.37 Å from a 4-fold site of Ga, with 3 N at 2.07 Å and 1 S at 2.40 Å. Those two atoms are 2.40 Å apart.", "energy_eV": {"HSE06": -2336.184}, "of_which_Kumagai_Oba_correction_eV": 0.293, "nearest_atoms": ["S 0.00 0.00 1.20", "In 0.00 0.00 -1.20", "N -1.76 -1.01 -1.57", "N 0.00 2.04 -1.56", "N 1.77 -1.02 -1.56", "Ga -1.86 -1.07 1.87", "Ga 0.00 2.14 1.87", "Ga 1.86 -1.07 1.87"]}], "search": {"charges_tried": [-1, 0, 1, 2, 3], "r2SCAN_relaxations_in_the_small_cell": 237, "r2SCAN_relaxations_in_the_main_cell": 7, "HSE06_relaxations": 2}, "host_crystal": {"lattice": "relaxed in r²SCAN", "primitive_cell_Å": ["3.1830 0.0000 0.0000", "-1.5915 2.7566 0.0000", "0.0000 0.0000 5.1833"], "atoms_Å": ["Ga 0.0000 1.8377 0.0001", "Ga 1.5915 0.9189 2.5917", "N 0.0000 1.8377 1.9530", "N 1.5915 0.9189 4.5447"], "static_permittivity_in_r2SCAN_xx_yy_zz": [9.6, 9.6, 10.6], "supercells": {"small": {"atoms": 72, "nearest_image_Å": 9.9}, "main": {"atoms": 156, "nearest_image_Å": 12.6, "matrix": [[3, -1, 1], [-2, -3, 2], [1, -2, -2]], "k_point": [0.23, 0.27, 0.25]}, "large": {"atoms": 312, "nearest_image_Å": 16.4}}}, "run_times": ["search of many r²SCAN relaxations, four at a time, in the small cell, 8 runs (72 atoms): 372 to 1,507 s each on 16 vCPUs (AMD EPYC, Intel Xeon).", "r²SCAN relaxation, in the main cell, 13 runs: 49 to 124 s each on 8 vCPUs (AMD EPYC).", "HSE06 band edges, in the primitive cell (4 atoms): 11 s on 32 vCPUs (AMD EPYC).", "r²SCAN band edges, in the primitive cell, 2 runs (4 atoms): 6 to 9 s each on 32 vCPUs (AMD EPYC).", "HSE06 relaxation, in the main cell, 3 runs: 6 to 7 s each on one H100.", "r²SCAN relaxation, in the large cell: 58 s on 32 vCPUs (AMD EPYC).", "r²SCAN relaxation, in the large cell: 6 s on one H100."]}